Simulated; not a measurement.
{"formula": "CsIrHF6", "space_group": "P1", "property": "relaxed structure and formation energy", "method": {"name": "r²SCAN", "program": "Our DFT code, and our DFT code for spin–orbit coupling, in r²SCAN's locally collinear form", "known_error": "On oxides and halides in our tests, it missed measured formation enthalpies by 0.07 eV per atom and volumes by 1% on average. Its competing phases and elements may have used any of our builds. Put on one zero, their energies agreed within 0.13 meV per atom in nine of ten, but about one magnetic run in fifty ended in another state."}, "notes": ["The values with spin–orbit coupling rest on a further run, with no atom moved and the spins started along c. All the others leave it out. In our tests on six compounds, our DFT code and VASP differed by 0.01 eV per atom on average in the coupling's effect on the formation energy.", "The hull is built from a list of measured and predicted phases of these elements, in the same method. Most of those were relaxed by a learned potential and then loosely by DFT, which in a few left the potential's cell as it was.", "In our tests the cohesive energies of 22 transition metals missed by 0.4 eV per atom on average, and a compound carries its elements' errors in proportion.", "A label such as F1 counts that element's sites, in the structure's order.", "The formation energy is relative to bcc Cs, fcc Ir, H₂ molecules and F₂ molecules.", "Our list of phases has no other structure of this formula, so none was compared.", "The magnetic orders were compared without spin–orbit coupling, which is strong on Ir, and can change which is lowest.", "r²SCAN can choose the wrong magnetic order, or give one to a crystal that really has none."], "caution": "Some of these results are doubtful; see the notes after them.", "values": {"formation_energy_eV_per_atom": -2.022, "energy_above_hull_meV_per_atom": 39, "cohesive_energy_eV_per_atom": 3.73, "band_gap_eV": 0.65, "gap_is_direct": true, "least_direct_gap_eV": 0.65, "density_g_per_cm3": 4.89, "volume_Å3_per_atom": 16.59, "magnetic_order": "ferromagnetic", "kind_of_order_is_decided_in_this_method": false, "net_moment_μB_per_formula_unit": 1.0, "formation_energy_with_spin_orbit_eV_per_atom": -2.049, "band_gap_with_spin_orbit_eV": 0.82, "dimensions_of_bonding": 3, "is_polar": true, "nearest_neighbours_Å": {"H–F": 1.06, "Ir–F": 1.88, "Cs–F": 2.99}, "neighbours": {"Cs": "12 F at 2.99 to 3.46 Å", "Ir": "6 F at 1.88 to 2.10 Å [IrF₆ octahedron, uneven bonds, angles 86 to 94°]", "H": "2 F at 1.06 and 1.25 Å (174° apart)", "F1": "1 H at 1.06 Å, 1 Ir at 2.10 Å and 2 Cs at 3.32 Å", "F2, F4 and F6": "1 Ir at 1.88 to 1.92 Å and 2 Cs at 3.05 to 3.46 Å", "F3": "1 Ir at 1.91 Å and 2 Cs at 2.99 and 3.08 Å", "F5": "1 H at 1.25 Å, 1 Ir at 2.01 Å and 2 Cs at 3.33 and 3.40 Å"}, "lowest_mixture_of_other_formulas": [{"formula": "CsIrF6", "space_group": "R-3", "share_of_atoms": 0.593, "formation_energy_eV_per_atom": -2.162, "structure_is_by_analogy": true}, {"formula": "Cs2IrH4F10", "space_group": "P2_1/c", "share_of_atoms": 0.315, "formation_energy_eV_per_atom": -2.09, "structure_is_by_analogy": true}, {"formula": "HF", "space_group": "Cmc2_1", "share_of_atoms": 0.074, "formation_energy_eV_per_atom": -1.647, "structure_is_from": "our own calculations"}, {"formula": "Ir", "share_of_atoms": 0.018}], "energy_above_that_mixture_meV_per_atom": 39}, "structure": {"cell": {"a": 4.885, "b": 6.348, "c": 5.75, "alpha": 74.63, "beta": 73.8, "gamma": 62}, "sites": [["Cs", "1a", 0, 0, 0], ["Ir", "1a", 0.5044, 0.4825, 0.4883], ["H", "1a", 0.8597, 0.6474, 0.6389], ["F", "1a", 0.0276, 0.7216, 0.5751], ["F", "1a", 0.3928, 0.4015, 0.2481], ["F", "1a", 0.4239, 0.244, 0.7435], ["F", "1a", 0.5881, 0.7318, 0.2508], ["F", "1a", 0.6428, 0.5812, 0.7244], ["F", "1a", 0.9339, 0.2493, 0.4162]], "relaxed_in": "r²SCAN", "before_relaxation": {"source": "a calculated one from the Alexandria database", "space_group": "P1", "cell": {"a": 4.939, "b": 5.721, "c": 6.059, "alpha": 78.65, "beta": 80.13, "gamma": 66.99}, "sites": [["Cs", "1a", 0, 0, 0], ["Ir", "1a", 0.5032, 0.4843, 0.4768], ["H", "1a", 0.878, 0.6423, 0.6358], ["F", "1a", 0.0692, 0.7147, 0.5725], ["F", "1a", 0.3717, 0.3944, 0.2344], ["F", "1a", 0.4471, 0.212, 0.7043], ["F", "1a", 0.5537, 0.77, 0.2652], ["F", "1a", 0.6745, 0.5893, 0.7147], ["F", "1a", 0.9041, 0.2637, 0.3989]]}}, "notes_on_the_results": {"notes": ["DFT reaches this structure both by itself and after a learned potential has taken the relaxation's first steps. No distortion of lower symmetry was looked for, except any that an order of spins or orbitals brings, so the crystal may be unstable against one.", "Another state ties with parallel spins, which are shown by convention.", "The lowest orders that were compared lie within 1 meV per magnetic atom of each other, so in this method the crystal would order only below about 10 K, if at all, unless other pairs of spins couple more strongly.", "The magnetic order is undecided, since the lowest states are too close to rank with confidence.", "The band gap is direct, at the zone-boundary point k = (0.5, 0, 0). Both edges of the gap belong to the minority spin. The conduction bands are as low at Γ, to within 0.01 eV. Here k is in the reciprocal axes of the conventional cell.", "Without a U, the gap in r²SCAN of a compound with moments on an open d shell can be several times too narrow.", "Spin–orbit coupling takes its largest spin moment from 0.48 to 0.21 μB.", "The two runs' gaps are 0.85 eV with the coupling and 0.68 eV without it, and the gap that is given adds that change to the ground state's own. The spins' common axis was held where it started, and another may be lower in energy.", "With spin–orbit coupling, Ir's spin density can point many ways within each atom, and r²SCAN has no unique form for that. The run with it takes the locally collinear form, which follows the spin's direction at each point. The gap and Ir's spin can depend strongly on that choice, and on the code. The projected form, which is our DFT code's default and takes only the spin along one axis, tends to give narrower gaps, and the multicollinear form wider ones. None is known to be the most accurate. We haven't tested this form's energies or densities of states against another code."]}, "run_times": {"relaxation_and_ground_state": ["The learned potential PET-MAD, first guess at the structure, which DFT may not use (9 atoms): 18 s on 4 vCPUs (AMD EPYC).", "Our DFT code, r²SCAN single point, 3 runs (9 atoms): from 17 s (60 k-points, spin-polarised) to 22 s (140 k-points, light settings) on 4 vCPUs (Intel Xeon), summing to 59 s.", "Our DFT code, r²SCAN single point, 22 runs (spin-polarised): from 9 s (9 atoms, 150 k-points, light settings) to 49 s (18 atoms, 144 k-points) on 16 vCPUs (Intel Xeon), summing to 6.8 min.", "Our DFT code, r²SCAN relaxation, 8 runs (spin-polarised): from 9 s (9 atoms, 60 k-points, 2 steps) to 2.5 min (18 atoms, 64 k-points, 15 steps) on 16 vCPUs (Intel Xeon), summing to 7.8 min.", "Our DFT code, r²SCAN single point with band energies, 2 runs (9 atoms, 288 k-points, spin-polarised): 28 s (bands at 89 k-points) and 39 s (bands at 445 k-points) on 16 vCPUs (Intel Xeon).", "Our DFT code, r²SCAN single point with band energies (9 atoms, 80 k-points, bands at 17 k-points, spin-polarised): 75 s on 4 vCPUs (Intel Xeon).", "Our DFT code, r²SCAN+SOC single point with band energies (9 atoms, 80 k-points, bands at 17 k-points, with a search for the band edges over many further k-points): 6.5 min on 4 vCPUs (Intel Xeon).", "Together these used 4.8 vCPU-hours."]}}